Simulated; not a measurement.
{"formula": "NiAl2O4", "space_group": "Imma", "property": "altermagnetism and spin splitting", "method": {"name": "r²SCAN+U (U = 2.4 eV on Ni)", "program": "dft", "known_error": "Its classing of a given order agreed with a second analysis for all 137 antiferromagnets in our tests, so it is as sure as the calculated order and structure."}, "notes": ["The remaining notes are on the crystal's structure and ground state.", "In our tests on oxides of divalent Mn or Ni, the gap in r²SCAN with a U was mostly too narrow, by up to 1.8 eV.", "r²SCAN+U can choose the wrong magnetic order, or give one to a crystal that really has none."], "caution": "The crystal's structure or ground state is in some doubt; see the notes after the results.", "values": {"is_altermagnet": false, "largest_spin_moment_within_a_sphere_μB": 1.68, "best_other_order_less_best_altermagnet_meV_per_magnetic_atom": -12}, "structure": {"cell": {"a": 5.627, "b": 5.735, "c": 8.066}, "sites": [["Ni", "4c", 0.25, 0.25, 0.25], ["Al", "4a", 0, 0, 0], ["Al", "4e", 0, 0.25, 0.6328], ["O", "8h", 0, 0.0029, 0.7662], ["O", "8i", 0.2347, 0.25, 0.9961]], "relaxed_in": "r²SCAN+U (U = 2.4 eV on Ni)", "starting_structure": "a calculated one from the Alexandria database"}, "ground_state": {"method": "r²SCAN+U", "program": "dft", "energy_above_hull_meV_per_atom": 20, "magnetic_order": "antiferromagnetic"}, "notes_on_the_results": {"notes": ["In the calculated order, spins are parallel out to 2.81 Å, and opposed in all of the Ni–Ni pairs at 4.95 Å and in none at 5.63 Å. The real crystal's pattern can be another.", "It isn't an altermagnet, since a translation takes one spin's atoms to the other's, which makes the two spins' bands the same at every k-point. Of the orders that were searched, the best altermagnet lies 12 meV per Ni higher. That compares the best order of each sort on the structure and k-points of the search's rougher runs, and so leaves out what each gains by relaxing.", "The remaining notes are on the crystal's structure and ground state.", "The crystal lies 20 meV per atom above another structure of this formula, one from OQMD in space group P4_122."]}}